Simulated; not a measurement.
{"formula": "CdS", "space_group": "P6_3mc", "property": "electric field gradients and quadrupole couplings", "method": {"name": "r²SCAN+rVV10", "program": "dft", "known_error": "In our tests on 74 crystals, 83 quadrupole couplings of various elements lay typically 10% from the measured ones, and within 25% four times in five, though small ones can be far off."}, "notes": ["The gradients are for atoms at rest. Vzz is the tensor's principal value of largest size. A coupling is the size of eQVzz/h, for the isotope's tabulated quadrupole moment Q (Stone, IAEA, INDC(NDS)-0833, 2021). A site's number counts its element's sites in the structure's order.", "The remaining notes are on the crystal's structure and ground state.", "A crystal with this formula and space group has been made, but this one began from another, predicted structure, and needn't have the same arrangement of atoms.", "The gap in r²SCAN+rVV10 is typically 20 to 30% too narrow, by our tests."], "structure": {"cell": {"a": 4.139, "c": 20.245}, "sites": [["Cd", "2a", 0, 0, 0], ["Cd", "2b", "1/3", "2/3", 0.1665], ["Cd", "2b", "1/3", "2/3", 0.8332], ["S", "2a", 0, 0, 0.1252], ["S", "2b", "1/3", "2/3", 0.2917], ["S", "2b", "1/3", "2/3", 0.9584]], "relaxed_in": "r²SCAN+rVV10", "starting_structure": "a calculated one from the Alexandria database"}, "values": {"sites": {"Cd1": {"Vzz_1e21_V_per_m2": -0.104, "asymmetry": 0.0}, "Cd2": {"Vzz_1e21_V_per_m2": 0.24, "asymmetry": 0.0}, "Cd3": {"Vzz_1e21_V_per_m2": 0.168, "asymmetry": 0.0}, "S1": {"Vzz_1e21_V_per_m2": 0.069, "asymmetry": 0.0, "Vzz_axis": "along c (towards a neighbouring Cd)", "isotope": "33S", "quadrupole_coupling_size_MHz": 0.116, "highest_NQR_line_MHz": 0.058}, "S2": {"Vzz_1e21_V_per_m2": -0.086, "asymmetry": 0.0, "Vzz_axis": "along c (towards a neighbouring Cd)", "isotope": "33S", "quadrupole_coupling_size_MHz": 0.144, "highest_NQR_line_MHz": 0.072}, "S3": {"Vzz_1e21_V_per_m2": 0.0}}}, "ground_state": {"method": "r²SCAN+rVV10", "program": "dft", "energy_above_hull_meV_per_atom": 0, "magnetic_order": "none"}, "notes_on_the_results": {"notes": ["By Löwdin's projections, S1's p orbital along the axis of Vzz holds 1.75 electrons, and the two across it 1.75 each on average; S2's p orbital along the axis of Vzz holds 1.75 electrons, and the two across it 1.75 each on average. These counts move charge from anions to cations, so they compare only between sites with like neighbours, and to about 0.03 electron. In our tests an imbalance of under 0.2 electron followed the gradient poorly.", "At S3, Vzz is under 0.005 in size, and is counted as zero."]}, "run_times": {"this_property": ["r²SCAN+rVV10 single point with electric field gradients (12 atoms, 162 k-points): 16 s on 4 vCPUs (AMD EPYC).", "r²SCAN+rVV10 single point (12 atoms, 162 k-points): 23 s on 4 vCPUs (AMD EPYC).", "Together these used 2.6 vCPU-minutes."]}}